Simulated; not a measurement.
{"formula": "Hf4BCS2", "space_group": "P2/m", "property": "orbital make-up of the electronic states", "method": {"name": "r²SCAN, with Löwdin's projections of the states", "program": "our DFT code", "known_error": "In our tests on 61 crystals, our DFT code and VASP agreed within 0.05 eV on a centre and 1 point on a share nine times in ten, but another choice of orbitals often changes a share by 10 to 60% of itself, and typically moves a centre by 0.1 eV, or by 0.3 for an early metal's d and 0.7 for a metal's p."}, "notes": ["Our DFT code projects the states on free atoms' orbitals, made orthogonal by Löwdin's method, and our own script averages over energy, so counts and shares are approximate.", "A shell's centre is the mean energy of the middle 80% of its filled states, over all its element's atoms, and its marks are the means around their 10% and 90% points. Its count includes its share of the bonds, so a formally empty shell has one too.", "Energies are from the Fermi level, and states are counted down to −17 eV. A shell may have gaps between its marks, so its centre is a mean and needn't be a level. Weight in a distant band can pull a mark far out, and the centre too.", "Densities of states are of both spins, and are converged to about 5%, except beside narrow peaks and in dips. Those at the Fermi level are averaged over about 0.1 eV, so beside a steep edge they take in its tail.", "The rest of the states lies in shells that aren't named, such as most elements' outer s, or in no orbital, as between the atoms. Most metals' empty p shells aren't projected on, so their neighbours' counts and shares take in part of that weight.", "These states are calculated without spin–orbit coupling, which would split Hf 5d."], "values": {"filled_shells": {"Hf 5d": {"electrons_per_atom": 2.9, "centre_eV": -3.8, "lower_mark_eV": null, "upper_mark_eV": -0.7}, "B 2p": {"electrons_per_atom": 2.7, "centre_eV": -2.61, "lower_mark_eV": -5.0, "upper_mark_eV": -1.5}, "C 2p": {"electrons_per_atom": 3.4, "centre_eV": -3.78, "lower_mark_eV": -5.4, "upper_mark_eV": -2.5}, "S 3p": {"electrons_per_atom": 4.7, "centre_eV": -5.41, "lower_mark_eV": -7.1, "upper_mark_eV": -3.2}}, "states_at_the_fermi_level_per_eV_per_atom": 0.28, "mean_states_per_eV_per_atom_in_ranges_from_the_fermi_level": {"−1.5 to 0 eV": 0.24, "−0.3 to 0 eV": 0.28, "0 to 0.3 eV": 0.24, "0 to 1.5 eV": 0.34}, "shares_at_the_fermi_level_percent": {"Hf 5d": 79, "S 3p": 8, "B 2p": 5, "C 2p": 3, "the rest": 5}, "states_at_the_fermi_level_per_eV_per_atom_of_its_element": {"Hf 5d": 0.45, "B 2p": 0.11, "C 2p": 0.069, "S 3p": 0.089}}, "structure": {"cell": {"a": 5.959, "b": 3.442, "c": 6.345, "beta": 108.3}, "sites": [["Hf", "2m", 0.2689, 0, 0.8013], ["Hf", "2n", 0.2365, 0.5, 0.2025], ["B", "1a", 0, 0, 0], ["C", "1e", 0.5, 0.5, 0], ["S", "1f", 0, 0.5, 0.5], ["S", "1g", 0.5, 0, 0.5]], "relaxed_in": "r²SCAN", "starting_structure": "a calculated one from the Alexandria database"}, "ground_state": {"method": "r²SCAN", "program": "our DFT code", "energy_above_hull_meV_per_atom": 58, "magnetic_order": "none"}, "notes_on_the_results": {"notes": ["Part of Hf 5d lies far down, among the s bands, which pull its lower mark down to −9.5 eV, so that isn't given as a value.", "Within 1.5 eV of the Fermi level the density of states, per eV and atom and averaged over about 0.1 eV, is highest (0.47) at +0.75 eV. Within 1.5 eV of the Fermi level it is lowest (0.10) at the lower end of that range."]}, "run_times": {"this_property": ["Our DFT code, r²SCAN single point with density of states (8 atoms, 420 k-points, 2,508-point k-mesh for the density of states): 26 s on 16 vCPUs (AMD EPYC)."]}}